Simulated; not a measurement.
{"formula": "BaPd2InGe", "space_group": "P4/nmm", "property": "plasma frequency and Fermi velocity", "method": {"name": "r²SCAN", "program": "The DFT code and BoltzTraP2 26.3.1", "known_error": "In our tests on 28 metals, its plasma frequencies missed the measured ones by 13% in the median and were mostly too high, most of all in the magnets Fe and FeSn, at 1.7 and 2.6 times the measured."}, "notes": ["BoltzTraP2 interpolated the bands from 594 irreducible k-points. The sums over the Fermi surface are at 300 K, without spin–orbit coupling. The plasma frequency is Drude's, unscreened. All electrons are taken to have one mean free path λ, which isn't calculated. Correlations that make electrons heavier are left out."], "structure": {"origin_choice": 2, "cell": {"a": 4.549, "c": 10.927}, "sites": [["Ba", "2c", 0.25, 0.25, 0.2357], ["Pd", "2a", 0.75, 0.25, 0], ["Pd", "2c", 0.25, 0.25, 0.6515], ["In", "2b", 0.75, 0.25, 0.5], ["Ge", "2c", 0.25, 0.25, 0.8917]], "relaxed_in": "r²SCAN", "starting_structure": "a calculated one from the Open Quantum Materials Database"}, "values": {"plasma_frequency_eV": 4.41, "rms_fermi_velocity_1e5_m_per_s": 5.24, "resistivity_times_mean_free_path_1e-16_ohm_m2": 14.2, "lowest_plasma_frequency_eV": 3.5, "highest_plasma_frequency_eV": 4.8, "resistivity_times_mean_free_path_along_best_axis_1e-16_ohm_m2": 11.6, "resistivity_times_mean_free_path_along_worst_axis_1e-16_ohm_m2": 25.3}, "ground_state": {"method": "r²SCAN", "program": "dft", "energy_above_hull_meV_per_atom": 24, "magnetic_order": "none"}, "notes_on_the_results": {"notes": ["The plasma frequency is 4.80 eV in the ab plane and 3.50 along c, with a root mean square of 4.41. On their own k-mesh, these sums have 0.61 states per eV and atom at the Fermi level.", "The resistivity times λ is 11.6 × 10⁻¹⁶ Ω m² in the ab plane and 25.3 along c, with a harmonic mean of 14.2."]}, "run_times": {"this_property": ["r²SCAN single point with band energies (10 atoms, 196 k-points, bands at 40 k-points): 22 s on 4 vCPUs (AMD EPYC).", "r²SCAN single point with band energies, 6 runs (10 atoms, 196 k-points): from 14 s (bands at 105 k-points) to 25 s (bands at 594 k-points) on 16 vCPUs (AMD EPYC), summing to 1.8 min.", "BoltzTraP2, band interpolation and Boltzmann transport, 4 runs (10 atoms, 8 bands): from 4 s (40 irreducible k-points) to 6 s (594 irreducible k-points) on 4 vCPUs (AMD EPYC), summing to 21 s.", "Together these used 32 vCPU-minutes."]}}